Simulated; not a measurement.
{"series": "Crystals in Fm-3m with 1 Al, 2 Ni and 1 X in the primitive cell: Hall coefficients", "what_changes": "the element X, and at times its site or the structure's type", "about": "These values are gathered from the members' own records, and the series may have further members that aren't given here. A pair of members is compared in the methods that have both. The methods disagree on it if two put it in opposite orders, each by more than any stated margin, and it's otherwise too close to tell if one is within that margin. Signs are counted likewise. A percentage is null where the mean size is within the margin. Agreement between methods doesn't show that they're right.", "quantities": [{"quantity": "the mean weak-field Hall coefficient at 295 K, for equal mean free paths, in 1e-10 m³/C", "methods_and_checks": ["Plane-wave PAW DFT, on perfect crystals at zero pressure, some of which may really be disordered, or stable only at another pressure or temperature. The main method is r²SCAN. Every method takes the main one's 0 K lattice. The transport is semiclassical, and the scattering isn't calculated: all states are assumed to have equal paths. The mean is a third of the Hall tensor's trace, and is negative for electrons. Our Hall coefficients missed their lab check, which was fixed beforehand for equal paths. In 15 nonmagnetic compounds at room temperature, two of them silicides and none an aluminide, the main method's differed from the measured ones by a median 59%, with one sign wrong, and 5 of 14 elements' signs were wrong too. For equal times the compounds' differed by 57%, with no sign wrong. With the phonons' own scattering they differed by 39%, with no sign wrong, in the 14 that gave a value. Most of the measurements are of films or were read off figures, and three doubtful ones were left out. Other studies of three of our worst misses, which we looked for only afterwards, differ from those used by up to tenfold and lie nearer to ours, so these figures may overstate our errors up to twofold."], "members": [{"member": "Ni2ScAl (Fm-3m)", "note": "In HSE06 the program warned of a possible lower state, with a gap or unpaired spins, though true metals can get that warning too. None was searched for.", "r²SCAN": 1.29, "PBEsol": 1.27, "LAK": 1.29, "HSE06": 1.42}, {"member": "Ni2VAl (Fm-3m)", "note": "In HSE06 the program warned of a possible lower state, with a gap or unpaired spins, though true metals can get that warning too. None was searched for. Its lattice has imaginary harmonic phonons at 295 K in r²SCAN, PBEsol and RPBE, of up to 7.2i meV. Whether the real crystal keeps this structure wasn't calculated. In PBEsol the program warned that its phonons hadn't converged with their meshes.", "r²SCAN": 2.29, "PBEsol": 1.37, "LAK": 2.56, "HSE06": 2.79}, {"member": "Ni2ZrAl (Fm-3m)", "note": "In HSE06 the program warned of a possible lower state, with a gap or unpaired spins, though true metals can get that warning too. None was searched for. Its lattice has imaginary harmonic phonons at 295 K in r²SCAN and PBEsol, of up to 1.8i meV. Whether the real crystal keeps this structure wasn't calculated. In r²SCAN its bands' parts of the mean Hall coefficient for equal paths nearly cancel, so unequal scattering could change even its sign.", "r²SCAN": 0.059, "PBEsol": 0.075, "LAK": 0.03, "HSE06": 0.017, "r²SCAN with spin–orbit coupling": 0.017}, {"member": "Ni2NbAl (Fm-3m)", "note": "In HSE06 the program warned of a possible lower state, with a gap or unpaired spins, though true metals can get that warning too. None was searched for. Its lattice has imaginary harmonic phonons at 295 K in r²SCAN, PBEsol and RPBE, of up to 6.6i meV. Whether the real crystal keeps this structure wasn't calculated. In PBEsol the program warned that its phonons hadn't converged with their meshes.", "r²SCAN": 3.01, "PBEsol": 2.97, "LAK": 3.04, "HSE06": 3.44, "r²SCAN with spin–orbit coupling": 3.01}, {"member": "Ni2HfAl (Fm-3m)", "note": "In HSE06 the program warned of a possible lower state, with a gap or unpaired spins, though true metals can get that warning too. None was searched for. The mean Hall coefficient's sign depends on the scattering: r²SCAN's for equal paths is the opposite of that for the phonons' own scattering in r²SCAN, PBEsol and RPBE, and so may be wrong. In r²SCAN its bands' parts of the mean Hall coefficient for equal paths nearly cancel, so unequal scattering could change even its sign.", "r²SCAN": 0.102, "PBEsol": 0.118, "LAK": 0.076, "HSE06": 0.073, "r²SCAN with spin–orbit coupling": -0.026}, {"member": "Ni2TaAl (Fm-3m)", "note": "In HSE06 the program warned of a possible lower state, with a gap or unpaired spins, though true metals can get that warning too. None was searched for. Its lattice has imaginary harmonic phonons at 295 K in r²SCAN and PBEsol, of up to 3.6i meV. Whether the real crystal keeps this structure wasn't calculated.", "r²SCAN": 2.8, "PBEsol": 2.77, "LAK": 2.85, "HSE06": 3.21, "r²SCAN with spin–orbit coupling": 2.79}], "agreement": {"margin": 0.05, "all methods": {"on_each_member's_sign": {"agree": 4, "disagree": 0, "too_close_to_tell": 2}, "on_each_pair's_order": {"agree": 14, "disagree": 0, "too_close_to_tell": 1}}, "PBEsol against r²SCAN": {"on_each_member's_sign": {"agree": 6, "disagree": 0}, "on_each_pair's_order": {"agree": 14, "disagree": 0, "too_close_to_tell": 1}, "mean_difference": -0.163, "mean_absolute_difference_as_percent_of_the_mean_size": 10.9, "mean_absolute_difference_in_changes_between_members_as_percent_of_their_mean_size": 20.4}, "LAK against r²SCAN": {"on_each_member's_sign": {"agree": 5, "disagree": 0, "too_close_to_tell": 1}, "on_each_pair's_order": {"agree": 14, "disagree": 0, "too_close_to_tell": 1}, "mean_difference": 0.0492, "mean_absolute_difference_as_percent_of_the_mean_size": 4.2, "mean_absolute_difference_in_changes_between_members_as_percent_of_their_mean_size": 7.4}, "HSE06 against r²SCAN": {"on_each_member's_sign": {"agree": 5, "disagree": 0, "too_close_to_tell": 1}, "on_each_pair's_order": {"agree": 14, "disagree": 0, "too_close_to_tell": 1}, "mean_difference": 0.233, "mean_absolute_difference_as_percent_of_the_mean_size": 16.1, "mean_absolute_difference_in_changes_between_members_as_percent_of_their_mean_size": 18.3}, "r²SCAN with spin–orbit coupling against r²SCAN": {"on_each_member's_sign": {"agree": 2, "disagree": 0, "too_close_to_tell": 2}, "on_each_pair's_order": {"agree": 5, "disagree": 0, "too_close_to_tell": 1}, "mean_difference": -0.045, "mean_absolute_difference_as_percent_of_the_mean_size": 3.0, "mean_absolute_difference_in_changes_between_members_as_percent_of_their_mean_size": 3.6}}}, {"quantity": "the mean weak-field Hall coefficient at 295 K, for equal relaxation times, in 1e-10 m³/C", "methods_and_checks": ["Plane-wave PAW DFT, on perfect crystals at zero pressure, some of which may really be disordered, or stable only at another pressure or temperature. The main method is r²SCAN. Every method takes the main one's 0 K lattice. The transport is semiclassical, and the scattering isn't calculated: all states are assumed to have equal times. The mean is a third of the Hall tensor's trace, and is negative for electrons. Our Hall coefficients missed their lab check, which was fixed beforehand for equal paths. In 15 nonmagnetic compounds at room temperature, two of them silicides and none an aluminide, the main method's differed from the measured ones by a median 59%, with one sign wrong, and 5 of 14 elements' signs were wrong too. For equal times the compounds' differed by 57%, with no sign wrong. With the phonons' own scattering they differed by 39%, with no sign wrong, in the 14 that gave a value. Most of the measurements are of films or were read off figures, and three doubtful ones were left out. Other studies of three of our worst misses, which we looked for only afterwards, differ from those used by up to tenfold and lie nearer to ours, so these figures may overstate our errors up to twofold."], "members": [{"member": "Ni2ScAl (Fm-3m)", "note": "In HSE06 the program warned of a possible lower state, with a gap or unpaired spins, though true metals can get that warning too. None was searched for.", "r²SCAN": 0.954, "PBEsol": 0.821, "LAK": 1.13, "HSE06": 0.801}, {"member": "Ni2VAl (Fm-3m)", "note": "In HSE06 the program warned of a possible lower state, with a gap or unpaired spins, though true metals can get that warning too. None was searched for. Its lattice has imaginary harmonic phonons at 295 K in r²SCAN, PBEsol and RPBE, of up to 7.2i meV. Whether the real crystal keeps this structure wasn't calculated. In PBEsol the program warned that its phonons hadn't converged with their meshes.", "r²SCAN": 1.05, "PBEsol": 0.088, "LAK": 1.23, "HSE06": 1.46}, {"member": "Ni2ZrAl (Fm-3m)", "note": "In HSE06 the program warned of a possible lower state, with a gap or unpaired spins, though true metals can get that warning too. None was searched for. Its lattice has imaginary harmonic phonons at 295 K in r²SCAN and PBEsol, of up to 1.8i meV. Whether the real crystal keeps this structure wasn't calculated. In r²SCAN its bands' parts of the mean Hall coefficient for equal paths nearly cancel, so unequal scattering could change even its sign.", "r²SCAN": 0.255, "PBEsol": 0.303, "LAK": 0.278, "HSE06": 0.234, "r²SCAN with spin–orbit coupling": 0.201}, {"member": "Ni2NbAl (Fm-3m)", "note": "In HSE06 the program warned of a possible lower state, with a gap or unpaired spins, though true metals can get that warning too. None was searched for. Its lattice has imaginary harmonic phonons at 295 K in r²SCAN, PBEsol and RPBE, of up to 6.6i meV. Whether the real crystal keeps this structure wasn't calculated. In PBEsol the program warned that its phonons hadn't converged with their meshes.", "r²SCAN": 1.43, "PBEsol": 1.47, "LAK": 1.49, "HSE06": 1.93, "r²SCAN with spin–orbit coupling": 1.42}, {"member": "Ni2HfAl (Fm-3m)", "note": "In HSE06 the program warned of a possible lower state, with a gap or unpaired spins, though true metals can get that warning too. None was searched for. The mean Hall coefficient's sign depends on the scattering: r²SCAN's for equal paths is the opposite of that for the phonons' own scattering in r²SCAN, PBEsol and RPBE, and so may be wrong. In r²SCAN its bands' parts of the mean Hall coefficient for equal paths nearly cancel, so unequal scattering could change even its sign.", "r²SCAN": 0.157, "PBEsol": 0.167, "LAK": 0.245, "HSE06": 0.226, "r²SCAN with spin–orbit coupling": -0.098}, {"member": "Ni2TaAl (Fm-3m)", "note": "In HSE06 the program warned of a possible lower state, with a gap or unpaired spins, though true metals can get that warning too. None was searched for. Its lattice has imaginary harmonic phonons at 295 K in r²SCAN and PBEsol, of up to 3.6i meV. Whether the real crystal keeps this structure wasn't calculated.", "r²SCAN": 1.35, "PBEsol": 1.37, "LAK": 1.43, "HSE06": 1.78, "r²SCAN with spin–orbit coupling": 1.31}], "agreement": {"margin": 0.05, "all methods": {"on_each_member's_sign": {"agree": 5, "disagree": 1}, "on_each_pair's_order": {"agree": 11, "disagree": 3, "too_close_to_tell": 1}}, "PBEsol against r²SCAN": {"on_each_member's_sign": {"agree": 6, "disagree": 0}, "on_each_pair's_order": {"agree": 12, "disagree": 3}, "mean_difference": -0.163, "mean_absolute_difference_as_percent_of_the_mean_size": 23.3, "mean_absolute_difference_in_changes_between_members_as_percent_of_their_mean_size": 57.2}, "LAK against r²SCAN": {"on_each_member's_sign": {"agree": 6, "disagree": 0}, "on_each_pair's_order": {"agree": 14, "disagree": 0, "too_close_to_tell": 1}, "mean_difference": 0.101, "mean_absolute_difference_as_percent_of_the_mean_size": 11.7, "mean_absolute_difference_in_changes_between_members_as_percent_of_their_mean_size": 11.7}, "HSE06 against r²SCAN": {"on_each_member's_sign": {"agree": 6, "disagree": 0}, "on_each_pair's_order": {"agree": 14, "disagree": 0, "too_close_to_tell": 1}, "mean_difference": 0.206, "mean_absolute_difference_as_percent_of_the_mean_size": 30.5, "mean_absolute_difference_in_changes_between_members_as_percent_of_their_mean_size": 50.9}, "r²SCAN with spin–orbit coupling against r²SCAN": {"on_each_member's_sign": {"agree": 3, "disagree": 1}, "on_each_pair's_order": {"agree": 6, "disagree": 0}, "mean_difference": -0.0898, "mean_absolute_difference_as_percent_of_the_mean_size": 11.2, "mean_absolute_difference_in_changes_between_members_as_percent_of_their_mean_size": 15.2}}}, {"quantity": "the mean weak-field Hall coefficient at 295 K, for the phonons' own scattering, in 1e-10 m³/C", "methods_and_checks": ["Plane-wave PAW DFT, on perfect crystals at zero pressure, some of which may really be disordered, or stable only at another pressure or temperature. The main method is r²SCAN. The linearised Boltzmann equation was solved at 295 K, at each functional's own 0 K lattice and without spin–orbit coupling, with harmonic phonons and their couplings from density-functional perturbation theory. It leaves out thermal expansion, anharmonicity, defects and all other scattering. The mean is a third of the Hall tensor's trace, and is negative for electrons. Our Hall coefficients missed their lab check, which was fixed beforehand for equal paths. In 15 nonmagnetic compounds at room temperature, two of them silicides and none an aluminide, the main method's differed from the measured ones by a median 59%, with one sign wrong, and 5 of 14 elements' signs were wrong too. For equal times the compounds' differed by 57%, with no sign wrong. With the phonons' own scattering they differed by 39%, with no sign wrong, in the 14 that gave a value. Most of the measurements are of films or were read off figures, and three doubtful ones were left out. Other studies of three of our worst misses, which we looked for only afterwards, differ from those used by up to tenfold and lie nearer to ours, so these figures may overstate our errors up to twofold."], "members": [{"member": "Ni2ScAl (Fm-3m)", "note": "In HSE06 the program warned of a possible lower state, with a gap or unpaired spins, though true metals can get that warning too. None was searched for.", "r²SCAN": 1.74, "PBEsol": 1.41, "RPBE": 1.49}, {"member": "Ni2VAl (Fm-3m)", "note": "In HSE06 the program warned of a possible lower state, with a gap or unpaired spins, though true metals can get that warning too. None was searched for. Its lattice has imaginary harmonic phonons at 295 K in r²SCAN, PBEsol and RPBE, of up to 7.2i meV. Whether the real crystal keeps this structure wasn't calculated. In PBEsol the program warned that its phonons hadn't converged with their meshes. There's no value in r²SCAN, PBEsol and RPBE."}, {"member": "Ni2ZrAl (Fm-3m)", "note": "In HSE06 the program warned of a possible lower state, with a gap or unpaired spins, though true metals can get that warning too. None was searched for. Its lattice has imaginary harmonic phonons at 295 K in r²SCAN and PBEsol, of up to 1.8i meV. Whether the real crystal keeps this structure wasn't calculated. In RPBE the program puts the Hall tensor's numerical error at over 5%. There's no value in r²SCAN and PBEsol.", "RPBE": 0.037}, {"member": "Ni2NbAl (Fm-3m)", "note": "In HSE06 the program warned of a possible lower state, with a gap or unpaired spins, though true metals can get that warning too. None was searched for. Its lattice has imaginary harmonic phonons at 295 K in r²SCAN, PBEsol and RPBE, of up to 6.6i meV. Whether the real crystal keeps this structure wasn't calculated. In PBEsol the program warned that its phonons hadn't converged with their meshes. There's no value in r²SCAN, PBEsol and RPBE."}, {"member": "Ni2HfAl (Fm-3m)", "note": "In HSE06 the program warned of a possible lower state, with a gap or unpaired spins, though true metals can get that warning too. None was searched for. In PBEsol and RPBE the program puts the Hall tensor's numerical error at over 5%.", "r²SCAN": -0.319, "PBEsol": -0.138, "RPBE": -0.202}, {"member": "Ni2TaAl (Fm-3m)", "note": "In HSE06 the program warned of a possible lower state, with a gap or unpaired spins, though true metals can get that warning too. None was searched for. Its lattice has imaginary harmonic phonons at 295 K in r²SCAN and PBEsol, of up to 3.6i meV. Whether the real crystal keeps this structure wasn't calculated. There's no value in r²SCAN and PBEsol.", "RPBE": 2.65}], "agreement": {"margin": 0.05, "all methods": {"on_each_member's_sign": {"agree": 2, "disagree": 0}, "on_each_pair's_order": {"agree": 1, "disagree": 0}}, "r²SCAN against RPBE": {"on_each_member's_sign": {"agree": 2, "disagree": 0}, "on_each_pair's_order": {"agree": 1, "disagree": 0}, "mean_difference": 0.0665, "mean_absolute_difference_as_percent_of_the_mean_size": 21.7, "mean_absolute_difference_in_changes_between_members_as_percent_of_their_mean_size": 21.7}, "PBEsol against RPBE": {"on_each_member's_sign": {"agree": 2, "disagree": 0}, "on_each_pair's_order": {"agree": 1, "disagree": 0}, "mean_difference": -0.008, "mean_absolute_difference_as_percent_of_the_mean_size": 8.5, "mean_absolute_difference_in_changes_between_members_as_percent_of_their_mean_size": 8.5}}}, {"quantity": "the transverse magnetoresistance at 295 K, in 10 T and for a path of 10 nm, in %", "methods_and_checks": ["Plane-wave PAW DFT, on perfect crystals at zero pressure, some of which may really be disordered, or stable only at another pressure or temperature. The main method is r²SCAN. Every method takes the main one's 0 K lattice. The transport is semiclassical, and the scattering isn't calculated: all states are assumed to have equal paths. It's a mean over three axes at right angles, and has no lab check."], "members": [{"member": "Ni2ScAl (Fm-3m)", "note": "In HSE06 the program warned of a possible lower state, with a gap or unpaired spins, though true metals can get that warning too. None was searched for.", "r²SCAN": 0.78, "PBEsol": 0.83, "LAK": 0.73, "HSE06": 0.77}, {"member": "Ni2VAl (Fm-3m)", "note": "In HSE06 the program warned of a possible lower state, with a gap or unpaired spins, though true metals can get that warning too. None was searched for. Its lattice has imaginary harmonic phonons at 295 K in r²SCAN, PBEsol and RPBE, of up to 7.2i meV. Whether the real crystal keeps this structure wasn't calculated. In PBEsol the program warned that its phonons hadn't converged with their meshes.", "r²SCAN": 0.6, "PBEsol": 0.66, "LAK": 0.53, "HSE06": 0.58}, {"member": "Ni2ZrAl (Fm-3m)", "note": "In HSE06 the program warned of a possible lower state, with a gap or unpaired spins, though true metals can get that warning too. None was searched for. Its lattice has imaginary harmonic phonons at 295 K in r²SCAN and PBEsol, of up to 1.8i meV. Whether the real crystal keeps this structure wasn't calculated.", "r²SCAN": 1.3, "PBEsol": 1.4, "LAK": 1.3, "HSE06": 1.4, "r²SCAN with spin–orbit coupling": 1.2}, {"member": "Ni2NbAl (Fm-3m)", "note": "In HSE06 the program warned of a possible lower state, with a gap or unpaired spins, though true metals can get that warning too. None was searched for. Its lattice has imaginary harmonic phonons at 295 K in r²SCAN, PBEsol and RPBE, of up to 6.6i meV. Whether the real crystal keeps this structure wasn't calculated. In PBEsol the program warned that its phonons hadn't converged with their meshes.", "r²SCAN": 0.63, "PBEsol": 0.67, "LAK": 0.61, "HSE06": 0.71, "r²SCAN with spin–orbit coupling": 0.62}, {"member": "Ni2HfAl (Fm-3m)", "note": "In HSE06 the program warned of a possible lower state, with a gap or unpaired spins, though true metals can get that warning too. None was searched for.", "r²SCAN": 1.2, "PBEsol": 1.2, "LAK": 1.2, "HSE06": 1.3, "r²SCAN with spin–orbit coupling": 0.98}, {"member": "Ni2TaAl (Fm-3m)", "note": "In HSE06 the program warned of a possible lower state, with a gap or unpaired spins, though true metals can get that warning too. None was searched for. Its lattice has imaginary harmonic phonons at 295 K in r²SCAN and PBEsol, of up to 3.6i meV. Whether the real crystal keeps this structure wasn't calculated.", "r²SCAN": 0.59, "PBEsol": 0.61, "LAK": 0.58, "HSE06": 0.66, "r²SCAN with spin–orbit coupling": 0.56}], "agreement": {"margin": 0.01, "all methods": {"on_each_member's_sign": {"agree": 6, "disagree": 0}, "on_each_pair's_order": {"agree": 13, "disagree": 1, "too_close_to_tell": 1}}, "PBEsol against r²SCAN": {"on_each_member's_sign": {"agree": 6, "disagree": 0}, "on_each_pair's_order": {"agree": 13, "disagree": 0, "too_close_to_tell": 2}, "mean_difference": 0.045, "mean_absolute_difference_as_percent_of_the_mean_size": 5.3, "mean_absolute_difference_in_changes_between_members_as_percent_of_their_mean_size": 11.5}, "LAK against r²SCAN": {"on_each_member's_sign": {"agree": 6, "disagree": 0}, "on_each_pair's_order": {"agree": 14, "disagree": 0, "too_close_to_tell": 1}, "mean_difference": -0.025, "mean_absolute_difference_as_percent_of_the_mean_size": 2.9, "mean_absolute_difference_in_changes_between_members_as_percent_of_their_mean_size": 9.3}, "HSE06 against r²SCAN": {"on_each_member's_sign": {"agree": 6, "disagree": 0}, "on_each_pair's_order": {"agree": 14, "disagree": 0, "too_close_to_tell": 1}, "mean_difference": 0.0533, "mean_absolute_difference_as_percent_of_the_mean_size": 7.5, "mean_absolute_difference_in_changes_between_members_as_percent_of_their_mean_size": 17.1}, "r²SCAN with spin–orbit coupling against r²SCAN": {"on_each_member's_sign": {"agree": 4, "disagree": 0}, "on_each_pair's_order": {"agree": 6, "disagree": 0}, "mean_difference": -0.09, "mean_absolute_difference_as_percent_of_the_mean_size": 9.7, "mean_absolute_difference_in_changes_between_members_as_percent_of_their_mean_size": 25.9}}}]}